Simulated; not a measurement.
{"formula": "CaMg2", "space_group": "P6_3/mmc", "property": "relaxed structure and ground state", "method": {"name": "MS2", "program": "VASP 6.6.1", "in_general": "The crystal is relaxed with density functional theory in VASP, a plane-wave PAW code, using MS2, a meta-GGA functional, with spin. DFT starts from a learned potential's guess (PET-MAD or PET-OMat) where that lies near the starting structure, and from the starting structure too where the guess goes far. A few collinear magnetic orders are tried wherever a moment survives, and the relaxation keeps the starting symmetry unless such an order lowers it. All this is at 0 K, for perfectly ordered crystals, without zero-point energy, spin–orbit coupling, a Hubbard U or long-range dispersion forces. VASP gives the energies, forces and stresses, and our own optimiser moves the atoms and the cell, with the stress corrected for the finite cutoff. In our tests, runs on one structure settled in states up to 0.17 eV per atom apart, and volumes were up to 8% too small."}, "values": {"volume_Å3_per_atom": 28.07, "density_g_per_cm3": 1.75, "formation_energy_eV_per_atom": -0.116, "band_gap_eV": 0.0, "magnetic_order": "none"}, "structure": {"cell": {"a": 6.236, "c": 10}, "sites": [["Ca", "4f", "1/3", "2/3", 0.0623], ["Mg", "2a", 0, 0, 0], ["Mg", "6h", 0.831, 0.662, 0.25]], "relaxed_in": "MS2", "starting_structure": "a measured one from the Crystallography Open Database", "before_relaxation": {"space_group": "P6_3/mmc", "cell": {"a": 6.261, "c": 10.157}, "sites": [["Ca", "4f", "1/3", "2/3", 0.0619], ["Mg", "2a", 0, 0, 0], ["Mg", "6h", 0.8313, 0.6626, 0.25]]}}, "measured": ["Measured at an unlisted temperature: a = 6.261 Å and c = 10.157 Å (Amerioun et al., Inorganic Chemistry, 2003; COD 4313238). The relaxed volume is 2.3% smaller. In the measured cell, the relaxed fractional coordinates put every atom within 0.01 Å of its measured place."], "notes_on_the_results": {"notes": ["Relaxed CaMg₂: space group P6_3/mmc, 12 atoms in the primitive cell, 28.07 Å³ per atom, 1.75 g/cm³", "Neighbours: Ca has 12 Mg (3 at 3.59, 6 at 3.64 and 3 at 3.65 Å) and 4 Ca (1 at 3.75 and 3 at 3.81 Å). Mg1 has 6 Mg at 3.10 Å and 6 Ca at 3.65 Å [icosahedron]. Mg2 has 6 Mg (2 at 3.07, 2 at 3.10 and 2 at 3.16 Å) and 6 Ca (2 at 3.59 and 4 at 3.64 Å) [icosahedron].", "Formation energy: −0.116 eV per atom, from fcc Ca (space group Fm-3m) and hcp Mg (space group P6_3/mmc).", "Magnetism: no moments survive from a start with parallel spins.", "Band gap (MS2): none, so it is a metal. The density of states at the Fermi level, averaged over about 0.1 eV, is 0.54 per eV per atom."]}, "run_times": {"this_calculation": ["VASP, MS2 single point, 2 runs (12 atoms): 2.8 min (18 k-points, spin-polarised, light settings) and 4.3 min (196 k-points) on 4 vCPUs (AMD EPYC).", "The learned potential PET-OMat, finite-difference Hessian to precondition DFT's relaxation, 2 runs (12 atoms): 7 to 10 s each on 4 vCPUs.", "VASP, MS2 relaxation, 2 runs (12 atoms, 4 steps): 3.7 min (75 k-points) and 4.9 min (196 k-points) on 16 vCPUs (AMD EPYC).", "VASP, MS2 single point with band energies (12 atoms, 196 k-points, bands at 60 k-points): 3.9 min on 16 vCPUs (AMD EPYC).", "Together these used 3.8 vCPU-hours."]}}